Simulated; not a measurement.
{"formula": "Rb2Pt(OH)6", "space_group": "P-3", "property": "orbital make-up of the electronic states", "method": {"name": "r²SCAN+rVV10, with Löwdin's projections of the states", "program": "our DFT code", "known_error": "In our tests on 61 crystals, our DFT code and VASP agreed within 0.05 eV on a centre and 1 point on a share nine times in ten, but another choice of orbitals often changes a share by 10 to 60% of itself, and typically moves a centre by 0.1 eV, or by 0.3 for an early metal's d and 0.7 for a metal's p."}, "notes": ["Our DFT code projects the states on free atoms' orbitals, made orthogonal by Löwdin's method, and our own script averages over energy, so counts and shares are approximate.", "A shell's centre is the mean energy of the middle 80% of its filled states, over all its element's atoms, and its marks are the means around their 10% and 90% points. Its count includes its share of the bonds, so a formally empty shell has one too.", "What a shell has below the lowest energy that is counted, as in the 2s bands of N, O and F, is left out, so its count can be short.", "Energies are from the valence-band top, and states are counted down to −12 eV, or −17 for Rb 4p. A shell may have gaps between its marks, so its centre is a mean and needn't be a level. Weight in a distant band can pull a mark far out, and the centre too.", "The shares of the highest filled and the lowest empty state are means over any states that are degenerate with them. Those within 0.3 eV can differ, since a flatter band nearby can outweigh that state.", "The rest of the states lies in shells that aren't named, such as most elements' outer s, or in no orbital, as between the atoms. Most metals' empty p shells aren't projected on, so their neighbours' counts and shares take in part of that weight.", "These states are calculated without spin–orbit coupling, which would split Pt 5d and Rb 4p.", "The remaining notes are on the crystal's structure and ground state.", "In our tests on compounds of Rh, Ir, Pd, Pt or Au with oxygen or a halogen, the gap in r²SCAN+rVV10 was typically 30 to 50% narrower than HSE06's, which may itself be too wide."], "caution": "The crystal's structure or ground state is in some doubt; see the notes after the results.", "structure": {"cell": {"a": 6.46, "c": 4.535}, "sites": [["Rb", "2d", "1/3", "2/3", 0.1819], ["Pt", "1a", 0, 0, 0], ["O", "6g", 0.101, 0.2947, 0.7487], ["H", "6g", 0.0825, 0.8006, 0.5942]], "relaxed_in": "r²SCAN+rVV10", "starting_structure": "a calculated one, made by putting other elements into a structure from the Materials Project or the Crystallography Open Database and relaxing it with the learned potential PET-OMat"}, "values": {"filled_shells": {"Rb 4p": {"electrons_per_atom": 6.0, "centre_eV": -9.44, "lower_mark_eV": -9.6, "upper_mark_eV": -8.8}, "Pt 5d": {"electrons_per_atom": 7.7, "centre_eV": -3.12, "lower_mark_eV": -6.9, "upper_mark_eV": -0.2}, "O 2p": {"electrons_per_atom": 5.0, "centre_eV": -3.5, "lower_mark_eV": -6.7, "upper_mark_eV": -0.9}, "H 1s": {"electrons_per_atom": 0.3, "centre_eV": -6.09, "lower_mark_eV": -7.5, "upper_mark_eV": -2.9}}, "shares_within_0.3_eV_of_the_valence_band_top_percent": {"O 2p": 55, "Pt 5d": 41, "H 1s": 1, "the rest": 3}, "shares_within_0.3_eV_of_the_conduction_band_bottom_percent": {"Pt 5d": 47, "O 2p": 40, "H 1s": 1, "the rest": 11}, "shares_of_the_highest_filled_state_percent": {"O 2p": 58, "Pt 5d": 40, "the rest": 2}, "shares_of_the_lowest_empty_state_percent": {"Pt 5d": 47, "O 2p": 38, "H 1s": 2, "the rest": 13}}, "ground_state": {"method": "r²SCAN+rVV10", "program": "our DFT code", "energy_above_hull_meV_per_atom": 6, "magnetic_order": "none"}, "notes_on_the_results": {"notes": ["The highest energy at which Rb 4p holds most of the states is −9.27 eV, and the next band begins 1.80 eV above that.", "The remaining notes are on the crystal's structure and ground state.", "The crystal lies 6 meV per atom above another structure of this formula, one built by analogy with a form of K₂PtO₆H₆, in space group R-3."]}, "run_times": {"this_property": ["Our DFT code, r²SCAN+rVV10 single point with density of states (15 atoms, 150 k-points, 1,200-point k-mesh for the density of states): 17 s on 16 vCPUs (Intel Xeon)."]}}